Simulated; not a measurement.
{"formula": "MgAs2", "space_group": "I4_122", "property": "Raman spectrum", "method": {"name": "harmonic modes at Γ, from force constants, Born charges and Raman tensors by perturbation theory in r²SCAN, with Placzek's formula for a powder's areas at 532 nm and 300 K, off resonance", "program": "The DFT code, with our own scripts for the modes, their symmetries and their areas", "known_error": "In our tests on 40 insulators, half of 110 measured Raman lines were met within 1.4%, and nine in ten within 7%; the line of largest area was the one that is measured strongest in 8 of 10 crystals (whose spectra we took from memory), and no efficiency was set against a measured one."}, "notes": ["Strongest means of largest area. Widths aren't calculated, and a narrow line may stand taller.", "Only a few kinds of bond are examined in naming a mode's motion, so it may also stretch others.", "Stability away from Γ wasn't calculated.", "The remaining notes are on the crystal's structure and ground state.", "The gap in r²SCAN is typically 20 to 30% too narrow, by our tests."], "caution": "Some of these results are doubtful; see the notes after them.", "structure": {"cell": {"a": 7.945, "c": 4.602}, "sites": [["Mg", "4a", 0, 0, 0], ["As", "8f", 0.4432, 0.25, 0.125]], "relaxed_in": "r²SCAN", "starting_structure": "a calculated one from the Alexandria database"}, "values": {"lines_allowed_by_symmetry": 9, "strongest_line_cm-1": 214, "strongest_line_percent_of_area": 39, "strongest_line_efficiency_1e-9_per_cm_per_sr": 12000, "total_efficiency_1e-9_per_cm_per_sr": 31000, "lines": [{"frequency_cm-1": 105, "symmetry": "E", "area_percent_of_strongest": "<1", "kinetic_energy_and_motion": "As 59%, Mg 41%"}, {"frequency_cm-1": 133, "symmetry": "B1", "area_percent_of_strongest": "<1", "kinetic_energy_and_motion": "As 99%"}, {"frequency_cm-1": 184, "symmetry": "B2", "area_percent_of_strongest": 31, "kinetic_energy_and_motion": "As 100%"}, {"frequency_cm-1": 206, "symmetry": "E", "area_percent_of_strongest": 4, "kinetic_energy_and_motion": "Mg 51%, As 49%"}, {"frequency_cm-1": 214, "symmetry": "A1", "area_percent_of_strongest": 100, "kinetic_energy_and_motion": "As 100%; stretches As–As"}, {"frequency_cm-1": 228, "symmetry": "E", "area_percent_of_strongest": 67, "kinetic_energy_and_motion": "As 68%, Mg 32%; stretches As–As"}, {"frequency_cm-1": 247, "symmetry": "B2", "area_percent_of_strongest": 49, "kinetic_energy_and_motion": "As 100%; stretches As–As"}, {"frequency_cm-1": 247, "symmetry": "B1", "area_percent_of_strongest": "<1", "kinetic_energy_and_motion": "Mg 99%"}, {"frequency_cm-1": 280, "symmetry": "E", "area_percent_of_strongest": 2, "kinetic_energy_and_motion": "Mg 62%, As 38%"}], "optical_modes_by_where_symmetry_allows_them": {"Raman": "A1 + 2B1 + 2B2", "infrared": "2A2", "Raman and infrared": "4E"}, "mean_electronic_permittivity": 9.33}, "ground_state": {"method": "r²SCAN", "program": "dft", "energy_above_hull_meV_per_atom": 46, "magnetic_order": "none"}, "notes_on_the_results": {"notes": ["The line at 228 cm⁻¹ is 67% as strong as the strongest, so the calculation's error could make them change places.", "In the vibration at 214 cm⁻¹, with the largest move of an atom taken as 0.1 Å, the first-order changes of length include +0.12 Å for As–As (2.46 Å long) and −0.02 Å for Mg–As (2.67 Å long).", "With a least direct gap of only 1.18 eV in r²SCAN, the Raman strengths are rough, and in our test a gap of 1.2 eV gave ZnO the wrong strongest line. They grow fast as a gap narrows, so any error in the gap shows in them, and a laser of 2.33 eV that is near the real gap, or above it, gives other strengths, by resonance.", "Polar modes are given at their transverse frequencies, with only the Raman area that is scattered within about 15 cm⁻¹ of those. Their longitudinal and oblique waves scatter at other frequencies, up to 317 cm⁻¹, and are left out of the lines, the total and the shares.", "The remaining notes are on the crystal's structure and ground state.", "Only estimates put some other structures of this formula higher, so one may still be lower. They rest on stored DFT results in the DFT code's r²SCAN+rVV10, shifted by a fit to the scale of the DFT code's r²SCAN. Only the shift depends on structures that a learned potential relaxed."]}, "run_times": {"this_property": ["r²SCAN DFPT Γ-point phonons, permittivity and Born charges with their ground state (6 atoms, 160 k-points, 640-point k-mesh for the density and further k-points of its own for the field's response): 35 s on 16 vCPUs (AMD EPYC).", "r²SCAN DFPT Raman tensors and χ⁽²⁾ with their ground state (6 atoms, 5×5×5 k-mesh, 12×12×12 k-mesh for the density and further k-points of its own for the field's response): 2.6 min on 16 vCPUs (AMD EPYC).", "Together these used 50 vCPU-minutes."]}}